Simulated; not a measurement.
{"formula": "CuAgAu6", "space_group": "P4/mmm", "property": "relaxed structure and formation energy", "method": {"name": "r²SCAN", "program": "dft", "known_error": "On alloys and other crystals with few anions or none in our tests, it missed measured formation enthalpies by 0.05 eV per atom and volumes by 1.5% on average. Its competing phases and elements may have used any of our builds. Put on one zero, their energies agreed within 0.13 meV per atom in nine of ten, but about one magnetic run in fifty ended in another state."}, "notes": ["A learned potential took the relaxation's first steps, and DFT finished it. No distortion of lower symmetry was looked for, except any that an order of spins or orbitals brings, so the crystal may be unstable against one.", "The values with spin–orbit coupling rest on a further run, with no atom moved. All the others leave it out.", "The hull is built from a list of measured and predicted phases of these elements, in the same method. Most of those were relaxed by a learned potential and then loosely by DFT, which in a few left the potential's cell as it was.", "In our tests the cohesive energies of 22 transition metals missed by 0.4 eV per atom on average, and a compound carries its elements' errors in proportion.", "The states at the Fermi level are averaged over about 0.1 eV.", "A label such as Au1 counts that element's sites, in the structure's order.", "The formation energy is relative to fcc Cu, fcc Ag and fcc Au.", "Our list of phases has no other structure of this formula, so none was compared."], "structure": {"cell": {"a": 4.099, "c": 7.988}, "sites": [["Cu", "1a", 0, 0, 0], ["Ag", "1b", 0, 0, 0.5], ["Au", "1c", 0.5, 0.5, 0], ["Au", "1d", 0.5, 0.5, 0.5], ["Au", "4i", 0, 0.5, 0.2412]], "relaxed_in": "r²SCAN", "before_relaxation": {"source": "a calculated one from the Alexandria database", "space_group": "P4/mmm", "cell": {"a": 4.159, "c": 8.049}, "sites": [["Cu", "1a", 0, 0, 0], ["Ag", "1b", 0, 0, 0.5], ["Au", "1c", 0.5, 0.5, 0], ["Au", "1d", 0.5, 0.5, 0.5], ["Au", "4i", 0, 0.5, 0.2413]]}}, "values": {"formation_energy_eV_per_atom": -0.039, "energy_above_hull_meV_per_atom": 9, "cohesive_energy_eV_per_atom": 3.45, "band_gap_eV": 0.0, "states_at_fermi_level_per_eV_per_atom": 0.28, "unenhanced_sommerfeld_coefficient_mJ_per_K2_per_mol_of_atoms": 0.66, "density_g_per_cm3": 16.75, "volume_Å3_per_atom": 16.77, "magnetic_order": "none", "formation_energy_with_spin_orbit_eV_per_atom": -0.043, "band_gap_with_spin_orbit_eV": 0.0, "states_at_fermi_level_with_spin_orbit_per_eV_per_atom": 0.28, "dimensions_of_bonding": 3, "is_polar": false, "nearest_neighbours_Å": {"Au–Au": 2.81, "Cu–Au": 2.81, "Ag–Au": 2.9}, "neighbours": {"Cu": "12 Au (8 at 2.81 and 4 at 2.90 Å) [cuboctahedron]", "Ag": "12 Au (4 at 2.90 and 8 at 2.91 Å) [cuboctahedron]", "Au1": "8 Au at 2.81 Å and 4 Cu at 2.90 Å [cuboctahedron]", "Au2": "4 Ag at 2.90 Å and 8 Au at 2.91 Å [cuboctahedron]", "Au3": "2 Cu at 2.81 Å, 8 Au (2 at 2.81, 4 at 2.90 and 2 at 2.91 Å) and 2 Ag at 2.91 Å [cuboctahedron]"}, "shortest_distances_of_other_pairs_Å": {"Cu–Ag": 3.99}, "lowest_mixture_of_other_formulas": [{"formula": "AgAu3", "space_group": "Pm-3m", "share_of_atoms": 0.4, "formation_energy_eV_per_atom": -0.06, "structure_is_from": "the Materials Project"}, {"formula": "CuAu2", "space_group": "I4/mmm", "share_of_atoms": 0.375, "formation_energy_eV_per_atom": -0.046, "structure_is_from": "Alexandria"}, {"formula": "AgAu8", "space_group": "I4/mmm", "share_of_atoms": 0.225, "formation_energy_eV_per_atom": -0.028, "structure_is_from": "Alexandria"}], "energy_above_that_mixture_meV_per_atom": 9}, "notes_on_the_results": {"notes": ["No lower state came from starting with parallel spins.", "Its electrons could fill whole bands, but these overlap the next by at least 1.92 eV."]}, "run_times": {"relaxation_and_ground_state": ["The learned potential PET-MAD, first guess at the structure, which DFT may not use (8 atoms): 14 s on 4 vCPUs (AMD EPYC).", "r²SCAN single point, 5 runs (8 atoms): from 8 s (216 k-points, light settings) to 17 s (648 k-points) on 4 vCPUs (AMD EPYC), summing to 61 s.", "r²SCAN relaxation (8 atoms, 294 k-points, 7 steps): 19 s on 4 vCPUs (AMD EPYC).", "r²SCAN single point with band energies (8 atoms, 384 k-points, bands at 160 k-points): 34 s on 4 vCPUs (AMD EPYC).", "r²SCAN single point with density of states (8 atoms, 128 k-points, 1,024-point k-mesh for the density of states): 16 s on 4 vCPUs (AMD EPYC).", "r²SCAN+SOC single point with density of states (8 atoms, 128 k-points, 1,024-point k-mesh for the density of states): 19 s on 16 vCPUs (AMD EPYC).", "Together these used 15 vCPU-minutes."]}}